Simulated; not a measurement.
{"formula": "RbPuTe2", "space_group": "R-3m", "property": "Bader charges", "method": {"name": "r²SCAN+rVV10, with Bader's analysis of the density", "program": "our DFT code", "known_error": "In our tests on over 100 crystals, our DFT code's and VASP's mean charges of an element differed by 0.01 e in the median, and by about 0.3 e at most, in perchlorates, where our DFT code's match a calculation with all the electrons."}, "notes": ["A Bader charge is not an oxidation state: in a salt it's usually smaller, and in an alloy it also counts how the atoms share the space.", "Our own script averages the atoms' charges, and gives any maximum of the density on a bond between two like atoms of a non-metal or metalloid to those atoms.", "The values leave out spin–orbit coupling.", "The remaining notes are on the crystal's structure and ground state.", "A partly filled 5f shell has several states in r²SCAN, and a calculation can end in one that is up to 0.1 eV per atom above the lowest, with another gap and another ranking of the magnetic orders.", "r²SCAN+rVV10 can choose the wrong magnetic order, or give one to a crystal that really has none."], "caution": "The crystal's structure or ground state is in some doubt; see the notes after the results.", "structure": {"cell": {"a": 4.621, "c": 25.049}, "sites": [["Rb", "3a", 0, 0, 0], ["Pu", "3b", 0, 0, 0.5], ["Te", "6c", 0, 0, 0.2345]], "relaxed_in": "r²SCAN+rVV10", "starting_structure": "a calculated one from the Alexandria database"}, "values": {"mean_charges_e": {"Rb": 0.78, "Pu": 1.63, "Te": -1.2}, "mean_basin_volumes_Å3": {"Rb": 30.0, "Pu": 23.7, "Te": 50.3}}, "ground_state": {"method": "r²SCAN+rVV10", "program": "our DFT code", "energy_above_hull_meV_per_atom": 0, "magnetic_order": "ferromagnetic", "kind_of_order_is_decided_in_this_method": false}, "notes_on_the_results": {"notes": ["The remaining notes are on the crystal's structure and ground state.", "The ground state's moments on plutonium are the spins alone, without the orbital moments that spin–orbit coupling brings. The real moments on plutonium, and their order, may be quite different, or they may vanish.", "The magnetic order is undecided, since the lowest states are too close to rank with confidence.", "A distortion to a lower symmetry strains the crystal by up to 1.1%, which is averaged out in the structure that is given.", "In r²SCAN+rVV10, a gap as narrow as this crystal's is often half the real one, or less."]}, "run_times": {"this_property": ["Our DFT code, r²SCAN+rVV10 single point with Bader charges (4 atoms, 256 k-points, spin-polarised): 2.3 min on 4 vCPUs (Intel Xeon)."]}}